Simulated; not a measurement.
{"formula": "BaPdIrO6", "space_group": "P312", "property": "magnetic ordering temperature, exchange couplings and magnons", "method": {"name": "r²SCAN fit to collinear orders' energies, with a classical Monte Carlo", "program": "The DFT code and UppASD 6.0.2", "known_error": "On insulators in our tests, it came within a quarter of the measured ordering temperature for 8 of 17, and was mostly too high."}, "notes": ["The couplings are from the energies of collinear orders, with the relaxed crystal held. 16 runs were made, in cells of up to 36 atoms. The k-meshes have 36 to 80 points.", "The magnons are from linear spin-wave theory without anisotropy.", "The Curie–Weiss temperature is much rougher than an ordering temperature, and can have the wrong sign where couplings compete.", "A coupling's neighbours are the number of such pairs that an atom of its first site has, on average.", "With the same couplings, quantum spins S would have mean-field and Curie–Weiss temperatures (S + 1)/S times as large as these classical ones.", "The values leave out spin–orbit coupling.", "The remaining notes are on the crystal's structure and ground state.", "The magnetic orders were compared without spin–orbit coupling, which is strong on Ir, and can change which is lowest.", "r²SCAN can choose the wrong magnetic order, or give one to a crystal that really has none."], "caution": "The crystal's structure or ground state is in some doubt; see the notes after the results.", "structure": {"cell": {"a": 5.228, "c": 5.766}, "sites": [["Ba", "1a", 0, 0, 0], ["Pd", "1d", "1/3", "2/3", 0.5], ["Ir", "1f", "2/3", "1/3", 0.5], ["O", "6l", 0.3784, 0.0094, 0.6859]], "relaxed_in": "r²SCAN", "starting_structure": "a calculated one from the Alexandria database"}, "values": {"neel_temperature_K": 79, "mean_field_temperature_K": 100, "curie_weiss_temperature_K": 41, "model_keeps_the_order": true, "magnon_bandwidth_meV": 23, "fastest_magnon_speed_km_per_s": 5.1, "mean_spins_with_what_they_induce_μB": {"Ir": 3.0}, "chief_couplings": [{"pair": "Ir–Ir", "distance_Å": 5.23, "neighbours": 6, "spins": "parallel", "J_meV": 3.07}, {"pair": "Ir–Ir", "distance_Å": 5.77, "neighbours": 2, "spins": "opposed", "J_meV": -0.59}, {"pair": "Ir–Ir", "distance_Å": 7.78, "neighbours": 6, "spins": "opposed", "J_meV": -0.77}, {"pair": "Ir–Ir", "distance_Å": 7.78, "neighbours": 6, "spins": "opposed", "J_meV": -0.29}, {"pair": "Ir–Ir", "distance_Å": 9.06, "neighbours": 6, "spins": "parallel", "J_meV": -0.03}]}, "ground_state": {"method": "r²SCAN", "program": "dft", "energy_above_hull_meV_per_atom": 11, "magnetic_order": "antiferromagnetic"}, "notes_on_the_results": {"notes": ["They are fitted to E = −Σ J e·e over pairs of unit vectors, so a positive J favours parallel spins. There are 5 couplings, out to 9.1 Å, which take in those of longer bonds. The fit misses the energies by 0.02 meV per spin, where those energies span 17 meV per spin.", "All of one atom's couplings add up to: Ir +25.8 meV. In such a sum each counts as positive where it favours this order. In the model, parallel spins lie 7.5 meV per spin above this order, with the structure held.", "In the model this order is stable against every small turn, so no spiral, canting or other order lies lower.", "The remaining notes are on the crystal's structure and ground state.", "Without a U, the gap in r²SCAN of a compound with moments on an open d shell can be several times too narrow."]}, "run_times": {"this_property": ["r²SCAN single point, 2 runs (18 atoms, 75 k-points, spin-polarised): 31 to 35 s each on 4 vCPUs (AMD EPYC).", "r²SCAN single point, 14 runs (spin-polarised): from 15 s (18 atoms, 80 k-points) to 96 s (36 atoms, 45 k-points) on 16 vCPUs, summing to 8.1 min.", "UppASD, classical Heisenberg Monte Carlo temperature scan with the model's ground state and spin waves (2 spins and 26 couplings per cell, supercells of some thousands of spins): 22 s on 16 vCPUs (AMD EPYC).", "Together these used 2.3 vCPU-hours."]}}